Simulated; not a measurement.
{"formula": "LuBi", "space_group": "Fm-3m", "property": "Seebeck coefficient against doping and temperature", "of": {"carriers": "holes"}, "method": {"name": "Boltzmann equation at a constant relaxation time, on r²SCAN's bands with spin–orbit coupling and without rVV10", "program": "The DFT code and BoltzTraP2 26.3.1", "known_error": "In our tests on six undoped semimetals at 300 K, it had the wrong sign in four, and missed the measured coefficients by 9 to 177 μV/K. In later tests with the DFT code on ScAs and WSi₂, whose bands overlap by over 1 eV, it had the right signs, and missed their small coefficients by up to 7 μV/K. Our only test on a doped crystal whose bands overlap by over 0.1 eV in r²SCAN was Cu₃SbSe₄, which is really a semiconductor, and there it missed measured coefficients by up to 340 μV/K."}, "notes": ["Each mass is that of one parabolic band with as many holes and the same conductivity or Seebeck coefficient. Those are of the holes alone, and count the undoped crystal's own among them.", "While one sign of carrier conducts, the coefficient depends on how the relaxation time changes with energy, and not on its length. The second set of values has scattering in proportion to the density of states, which in doped crystals missed measurements by more, nearly always falling short, and sometimes had the wrong sign. Among undoped semimetals it had the measured sign in CoSi, NbP, NbAs, TaAs and ScAs, but on r²SCAN's bands not in Fe₂VAl.", "Doping only moves the Fermi level in the static crystal's bands, which is crude at 10²¹ per cm³. Phonon drag and polarons are left out, and whether the crystal can be so doped or so heated isn't calculated."], "caution": "Some of these results are doubtful; see the notes after them.", "structure": {"cell": {"a": 6.168}, "sites": [["Lu", "4a", 0, 0, 0], ["Bi", "4b", 0.5, 0.5, 0.5]], "relaxed_in": "r²SCAN+rVV10", "starting_structure": "a calculated one from the Materials Project"}, "values": {"net_doping_per_cm3": [1e+18, 1e+19, 1e+20, 1e+21], "seebeck_coefficient_microvolt_per_K": {"300 K": [-6, -6, -6, -2], "600 K": [-12, -12, -12, -3], "900 K": [-18, -18, -17, -3]}, "seebeck_coefficient_with_scattering_by_density_of_states_microvolt_per_K": {"300 K": [1, 1, 1, 1], "600 K": [2, 2, 2, 2], "900 K": [2, 2, 2, 3]}, "conductivity_over_relaxation_time_1e18_per_ohm_m_s": {"300 K": [140, 140, 140, 120], "600 K": [140, 140, 140, 120], "900 K": [140, 140, 140, 130]}, "undoped_seebeck_coefficient_microvolt_per_K": {"300 K": -6, "600 K": -12, "900 K": -18}, "undoped_seebeck_coefficient_with_scattering_by_density_of_states_microvolt_per_K": {"300 K": 1, "600 K": 2, "900 K": 2}, "undoped_conductivity_over_relaxation_time_1e18_per_ohm_m_s": {"300 K": 140, "600 K": 140, "900 K": 140}, "undoped_carriers_of_each_sign_per_cm3": {"300 K": 6.8e+20, "600 K": 6.9e+20, "900 K": 7.2e+20}, "fermi_level_below_the_valence_band_top_eV": {"300 K": [1.05, 1.06, 1.08, 1.29], "600 K": [1.06, 1.06, 1.08, 1.29], "900 K": [1.06, 1.06, 1.08, 1.29]}, "conductivity_mass_in_electron_masses": {"300 K": [0.27, 0.27, 0.28, 0.34], "600 K": [0.28, 0.28, 0.28, 0.34], "900 K": [0.28, 0.28, 0.29, 0.35]}, "seebeck_mass_in_electron_masses": {"300 K": [0.28, 0.29, 0.29, 0.35], "600 K": [0.29, 0.29, 0.3, 0.36], "900 K": [0.3, 0.3, 0.3, 0.37]}, "overlap_of_these_bands_eV": 1.52}, "ground_state": {"method": "r²SCAN+rVV10", "program": "dft", "energy_above_hull_meV_per_atom": 0, "magnetic_order": "none"}, "notes_on_the_results": {"notes": ["The undoped crystal's own electrons and holes change the coefficient by 10 μV/K or more up to 10²¹ per cm³ at 300 K, up to 10²¹ at 600 K and up to 10²¹ at 900 K, and the second set's often at heavier doping and lower temperature too. Those values, of which some even have their sign reversed, hang on the overlap, and on giving electrons and holes the same relaxation time. r²SCAN can close a real gap. HSE06 gives these bands no gap.", "The bands have an overlap of 1.52 eV, against an overlap of 1.05 eV without spin–orbit coupling. A narrow gap or an overlap can change much with the method, and these results with it.", "Within 0.3 eV of their top, the valence bands have maxima at Γ (one valley, shared by 2 bands).", "BoltzTraP2 interpolated the bands from 640 k-points that symmetry leaves distinct, and misses further points in and around the overlap by about 1 meV.", "If the real crystal has a gap, even HSE06 may leave it too narrow or closed, since the structure was relaxed without one, which can move the bonds that set it.", "The undoped values hang on the overlap, and the coefficient above all on the assumption that electrons and holes have the same relaxation time. At 300, 600 and 900 K the two sets disagree even in its sign, so the bands alone don't settle it.", "No doping that was calculated gives the coefficient the carriers' own sign, so they have no power factor.", "The remaining notes are on the crystal's structure and ground state.", "Spin–orbit coupling takes the ground state's density of states at the Fermi level from 0.11 to 0.14 per eV per atom."]}, "run_times": {"this_property": ["r²SCAN single point, 2 runs (2 atoms): 5 s (6×6×6 k-mesh) and 6 s (15×15×15 k-mesh) on 4 vCPUs (AMD EPYC).", "r²SCAN single point with band energies (2 atoms, 9×9×9 k-mesh, bands at 132 k-points): 6 s on 4 vCPUs (AMD EPYC).", "r²SCAN+SOC single point with band energies, 4 runs (2 atoms, 1,024 k-points): from 9 s (bands at 35 k-points) to 32 s (bands at 238 k-points) on 4 vCPUs (Intel Xeon), summing to 88 s.", "BoltzTraP2, band interpolation and Boltzmann transport (2 atoms, 8 bands, 640 irreducible k-points): 35 s on 4 vCPUs (AMD EPYC).", "BoltzTraP2, band interpolation and search for valleys (2 atoms, 8 bands, 640 irreducible k-points): 33 s on 4 vCPUs (AMD EPYC).", "Together these used 12 vCPU-minutes."]}}